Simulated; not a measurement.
{"formula": "PdCrTe6", "space_group": "P-1", "property": "plasma frequency and Fermi velocity", "method": {"name": "r²SCAN+rVV10", "program": "The DFT code and BoltzTraP2 26.3.1", "known_error": "In our tests on 28 metals, its plasma frequencies missed the measured ones by 13% in the median and were mostly too high, most of all in the magnets Fe and FeSn, at 1.7 and 2.6 times the measured."}, "notes": ["BoltzTraP2 interpolated the bands from 1962 irreducible k-points. The sums over the Fermi surface are at 300 K, without spin–orbit coupling. The plasma frequency is Drude's, unscreened. All electrons are taken to have one mean free path λ, which isn't calculated. Correlations that make electrons heavier are left out.", "These are the figures of the magnetic order that is given, and can change much with that order.", "The remaining notes are on the crystal's structure and ground state.", "r²SCAN+rVV10 can give a metal moments that are too large, or that the real one lacks, and can choose the wrong order."], "values": {"plasma_frequency_eV": 1.98, "rms_fermi_velocity_1e5_m_per_s": 3.27, "resistivity_times_mean_free_path_1e-16_ohm_m2": 44.1, "lowest_plasma_frequency_eV": 1.67, "highest_plasma_frequency_eV": 2.31, "resistivity_times_mean_free_path_along_best_axis_1e-16_ohm_m2": 33.0, "resistivity_times_mean_free_path_along_worst_axis_1e-16_ohm_m2": 55.5}, "structure": {"cell": {"a": 6.665, "b": 6.517, "c": 6.647, "alpha": 86.51, "beta": 60.38, "gamma": 61.88}, "sites": [["Pd", "1a", 0, 0, 0], ["Cr", "1g", 0, 0.5, 0.5], ["Te", "2i", 0.1408, 0.308, 0.0736], ["Te", "2i", 0.1795, 0.7844, 0.289], ["Te", "2i", 0.5034, 0.2068, 0.4126]], "relaxed_in": "r²SCAN+rVV10", "starting_structure": "a calculated one from the Alexandria database"}, "ground_state": {"method": "r²SCAN+rVV10", "program": "dft", "energy_above_hull_meV_per_atom": 108, "magnetic_order": "antiferromagnetic"}, "notes_on_the_results": {"notes": ["The plasma frequency is 2.31 eV at 7° from [110], 1.91 at 21° from [1−1−1] and 1.67 at 16° from [1−11], with a root mean square of 1.98. On their own k-mesh, these sums have 0.38 states per eV and atom at the Fermi level.", "The resistivity times λ is 33.0 × 10⁻¹⁶ Ω m² at 8° from [110], 50.9 at 18° from [1−1−1] and 55.5 at 13° from [1−11], with a harmonic mean of 44.1."]}, "run_times": {"this_property": ["r²SCAN+rVV10 single point with band energies, 11 runs (16 atoms, 224 k-points, spin-polarised): from 73 s (bands at 86 k-points) to 2.6 min (bands at 491 k-points) on 16 vCPUs (AMD EPYC), summing to 22 min.", "BoltzTraP2, band interpolation and Boltzmann transport, 4 runs (16 atoms, 12 bands): from 3 s (252 irreducible k-points) to 20 s (1,962 irreducible k-points) on 4 vCPUs (Intel Xeon), summing to 32 s.", "Together these used 5.8 vCPU-hours."]}}